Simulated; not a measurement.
{"formula": "RbCu2(CN)3·H2O", "space_group": "P2_1/c", "property": "effective masses", "method": {"name": "r²SCAN+rVV10 without spin–orbit coupling or phonons, as the bare bands' conductivity masses, averaged over each edge's carriers at 300 K", "program": "The DFT code and BoltzTraP2 26.3.1", "known_error": "In our tests against HSE06 with spin–orbit coupling, r²SCAN's mean masses were 8% off for the electrons of 12 semiconductors and 13% off for the holes of nine, which were mostly too light."}, "notes": ["A carrier's mass is the harmonic mean over directions.", "The distance to the next band is the least at one k-point, among the states within 0.1 eV of the edge.", "Coordinates of k are in the reciprocal axes of the conventional cell.", "The remaining notes are on the crystal's structure and ground state.", "r²SCAN+rVV10 puts Cu's and Ag's filled d levels too high, so such a compound's gap is typically 0.6 to 1.1 eV too narrow, and can close."], "structure": {"cell": {"a": 12.065, "b": 8.374, "c": 6.96, "beta": 94.16}, "sites": [["Rb", "4e", 0.1981, 0.053, 0.1266], ["Cu", "4e", 0.056, 0.6052, 0.1028], ["Cu", "4e", 0.4043, 0.7282, 0.3293], ["C", "4e", 0.0334, 0.0912, 0.7178], ["C", "4e", 0.278, 0.7143, 0.953], ["C", "4e", 0.4662, 0.5317, 0.2715], ["O", "4e", 0.3291, 0.2175, 0.4306], ["N", "4e", 0.0196, 0.206, 0.8098], ["N", "4e", 0.1939, 0.6753, 0.0121], ["N", "4e", 0.4915, 0.5893, 0.7641], ["H", "4e", 0.3687, 0.1373, 0.5086], ["H", "4e", 0.3881, 0.2248, 0.8729]], "relaxed_in": "r²SCAN+rVV10", "starting_structure": "a measured one from the Crystallography Open Database"}, "values": {"electron_mass_mₑ": 1.5, "electron_masses_by_direction_mₑ": {"along b": 0.92, "along c": 1.2, "normal to the bc plane": 18}, "electron_density_of_states_mass_mₑ": 1.8, "effective_density_of_conduction_states_at_300_K_per_cm3": 6.1e+19, "conduction_bottom_at": "zone-boundary point k = (0.5, 0, 0)", "distance_to_the_next_conduction_band_eV": 0.01, "hole_mass_mₑ": 2.7, "hole_masses_by_direction_mₑ": {"along [10−1]": 1.7, "along b": 2.0, "at 29° from [101]": 46}, "hole_density_of_states_mass_mₑ": 7.6, "effective_density_of_valence_states_at_300_K_per_cm3": 5.2e+20, "valence_top_at": "near k = (0, 0.26, 0)", "distance_to_the_next_valence_band_eV": 0.0}, "ground_state": {"method": "r²SCAN+rVV10", "program": "dft", "energy_above_hull_meV_per_atom": 213, "magnetic_order": "none"}, "notes_on_the_results": {"notes": ["The remaining notes are on the crystal's structure and ground state.", "Its volume ends 7% smaller and its cell's c ends 7% shorter than in the measured structure from which it began."]}, "run_times": {"this_property": ["r²SCAN+rVV10 single point with band energies, 7 runs (48 atoms, 18 k-points): from 12 s (bands at 1 k-point) to 1.9 min (bands at 184 k-points) on 16 vCPUs, summing to 7.8 min.", "BoltzTraP2, band interpolation and Boltzmann transport (48 atoms, 10 bands, 627 irreducible k-points): 17 s on 4 vCPUs (AMD EPYC).", "Together these used 2.1 vCPU-hours."]}}